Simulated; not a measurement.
{"formula": "AgAuGa2Te4", "space_group": "I-4", "property": "phonon spectrum", "method": {"name": "harmonic phonons by finite displacements in r²SCAN+rVV10", "program": "The DFT code for the forces and phonopy 4.13 for the interpolation, with our own scripts for the force constants and sums", "known_error": "In our tests of r²SCAN on insulators without moments, the highest optical frequency at Γ, without any longitudinal shift, was typically 1.3% from the measured one (91 crystals) and the entropy at 298 K 1.2% (62), with nine in ten within about 6 and 4%, but one soft polar mode was 30% too low."}, "notes": ["The force constants are from frozen waves at 4 distinct wavevectors, on a superlattice that is at least 12 Å across. The softest waves were calculated again with more k-points.", "The band gap in r²SCAN+rVV10 is too small for Born charges, so the LO–TO splitting is left out near Γ, and the top of each band of modes may be too low. So may the highest frequency, and any gap between the bands may be too wide or not be real.", "The sums over the modes are given whether or not the crystal survives to each temperature, and leave out anharmonicity and thermal expansion.", "An instability between the calculated wavevectors could be missed, as could a weak one to a uniform strain.", "The Debye temperature is that of a Debye spectrum with the same mean frequency, and can lie far from the usual one, which rests on the sound waves.", "The dispersion's lines are in the reciprocal axes of the conventional cell, and run from Γ up to the wave that doubles the primitive cell. A point with * is interpolated, which is least sure for the lowest branches, and can make a real mode imaginary. Without the LO–TO splitting, its longitudinal modes may be too low at ζ = 0, and any interpolated point is less sure.", "Wavevectors q are in the reciprocal axes of the conventional cell.", "The values leave out spin–orbit coupling.", "The remaining notes are on the crystal's structure and ground state.", "The ground state's two gaps alone don't show whether spin–orbit coupling has inverted the bands.", "r²SCAN+rVV10 puts Cu's and Ag's filled d levels too high, so such a compound's gap is typically 0.6 to 1.1 eV too narrow, and can close.", "With spin–orbit coupling a gap in r²SCAN+rVV10 is usually too narrow, unless the bands are inverted, so it needn't be nearer the real one than the gap without."], "caution": "Some of these results are doubtful; see the notes after them.", "values": {"has_imaginary_modes": false, "highest_frequency_cm-1": 214, "optical_frequencies_at_gamma_cm-1": [21, 21, 39, 56, 62, 62, 107, 107, 122, 130, 136, 138, 140, 140, 144, 197, 197, 199, 202, 202, 204], "frequencies_at_zone_boundary_cm-1": {"q = (0, 0, 1)": [19, 19, 30, 38, 38, 44, 50, 50, 84, 92, 109, 109, 127, 139, 139, 140, 143, 146, 196, 196, 206, 209, 213, 213], "q = (1/2, 1/2, 0)": [22, 23, 27, 32, 38, 39, 55, 59, 92, 94, 106, 118, 126, 134, 138, 138, 148, 149, 198, 198, 204, 204, 206, 208], "q = (1/2, 0, 1/2)": [25, 26, 29, 40, 48, 52, 59, 63, 84, 91, 106, 112, 124, 134, 135, 138, 145, 147, 194, 197, 199, 205, 206, 213]}, "dispersion_cm-1": {"(ζ, 0, 0)": {"ζ = 0": [0, 0, 0, 21, 21, 39, 56, 62, 62, 107, 107, 122, 130, 136, 138, 140, 140, 144, 197, 197, 199, 202, 202, 204], "ζ = 1/4*": [18, 22, 24, 30, 42, 43, 54, 62, 63, 102, 108, 119, 130, 134, 136, 141, 143, 144, 195, 198, 199, 201, 205, 206], "ζ = 1/2*": [25, 28, 29, 40, 50, 52, 55, 64, 80, 96, 106, 110, 127, 132, 135, 139, 145, 147, 194, 198, 199, 205, 206, 213], "ζ = 3/4*": [22, 25, 31, 40, 44, 46, 53, 59, 87, 92, 106, 109, 127, 132, 137, 141, 144, 148, 196, 199, 203, 205, 211, 214], "ζ = 1": [19, 19, 30, 38, 38, 44, 50, 50, 84, 92, 109, 109, 127, 139, 139, 140, 143, 146, 196, 196, 206, 209, 213, 213]}, "(ζ, ζ, 0)": {"ζ = 0": [0, 0, 0, 21, 21, 39, 56, 62, 62, 107, 107, 122, 130, 136, 138, 140, 140, 144, 197, 197, 199, 202, 202, 204], "ζ = 1/8*": [12, 17, 22, 24, 32, 40, 55, 62, 63, 105, 106, 122, 130, 135, 137, 141, 142, 144, 197, 198, 198, 202, 204, 205], "ζ = 1/4*": [19, 26, 26, 31, 45, 48, 57, 62, 64, 101, 104, 120, 130, 133, 134, 143, 144, 145, 196, 199, 200, 201, 206, 207], "ζ = 3/8*": [22, 24, 27, 35, 42, 43, 54, 60, 82, 97, 104, 119, 128, 133, 134, 142, 147, 147, 198, 198, 202, 203, 207, 207], "ζ = 1/2": [22, 23, 27, 32, 38, 39, 55, 59, 92, 94, 106, 118, 126, 134, 138, 138, 148, 149, 198, 198, 204, 204, 206, 208]}, "(0, 0, ζ)": {"ζ = 0": [0, 0, 0, 21, 21, 39, 56, 62, 62, 107, 107, 122, 130, 136, 138, 140, 140, 144, 197, 197, 199, 202, 202, 204], "ζ = 1/4*": [9, 9, 21, 22, 22, 39, 55, 61, 61, 108, 108, 119, 131, 135, 138, 140, 140, 145, 196, 196, 200, 204, 204, 205], "ζ = 1/2*": [15, 15, 26, 26, 31, 47, 53, 58, 58, 108, 108, 113, 131, 134, 140, 140, 142, 145, 196, 196, 202, 207, 208, 208], "ζ = 3/4*": [18, 18, 30, 33, 33, 45, 53, 53, 70, 103, 109, 109, 128, 138, 139, 139, 144, 145, 196, 196, 205, 208, 212, 212], "ζ = 1": [19, 19, 30, 38, 38, 44, 50, 50, 84, 92, 109, 109, 127, 139, 139, 140, 143, 146, 196, 196, 206, 209, 213, 213]}}, "density_of_states": {"bin_width_cm-1": 20, "percent_of_modes": [1, 16, 13, 4, 5, 9, 15, 10, 0, 9, 16]}, "mean_frequency_cm-1": 115, "mean_frequency_by_element_cm-1": {"Ag": 83, "Au": 52, "Ga": 159, "Te": 116}, "debye_temperature_of_the_mean_frequency_K": 220, "widest_gap_cm-1": 43, "branch_groups": [{"branches": 18, "range_cm-1": [0, 151], "kinetic_energy_percent": {"Te": 56, "Au": 17, "Ag": 17, "Ga": 11}}, {"branches": 6, "range_cm-1": [194, 214], "kinetic_energy_percent": {"Ga": 67, "Te": 33}}], "zero_point_energy_meV_per_atom": 21.4, "vibrational_free_energy_meV_per_atom": {"50 K": 19, "100 K": 11, "200 K": -19, "298 K": -61, "600 K": -233, "1000 K": -522}, "vibrational_entropy_J_per_K_mol_atoms": {"50 K": 10.1, "100 K": 21.1, "200 K": 36.1, "298 K": 45.5, "600 K": 62.7, "1000 K": 75.3}, "isochoric_heat_capacity_J_per_K_mol_atoms": {"50 K": 12.2, "100 K": 19.3, "200 K": 23.2, "298 K": 24.1, "600 K": 24.7, "1000 K": 24.9}, "isochoric_specific_heat_at_298_K_J_per_g_K": 0.202, "mean_on_site_force_constant_N_per_m": {"Ag": 57, "Au": 50, "Ga": 121, "Te": 124}, "rms_displacement_along_one_axis_at_298_K_Å": {"Ag": 0.173, "Au": 0.199, "Ga": 0.122, "Te": 0.126}, "rms_displacement_along_one_axis_at_0_K_Å": {"Ag": 0.053, "Au": 0.05, "Ga": 0.047, "Te": 0.041}, "rms_displacement_by_axis_at_298_K_Å": {"Ag": {"c": 0.172, "perpendicular to c": 0.174}, "Au": {"c": 0.192, "perpendicular to c": 0.203}, "Ga": {"c": 0.121, "perpendicular to c": 0.122}, "Te": {"c": 0.135, "perpendicular to c": 0.122}}}, "structure": {"cell": {"a": 6.271, "c": 12.132}, "sites": [["Ag", "2a", 0, 0, 0], ["Au", "2c", 0, 0.5, 0.25], ["Ga", "2b", 0, 0, 0.5], ["Ga", "2d", 0, 0.5, 0.75], ["Te", "8g", 0.2358, 0.2479, 0.6259]], "relaxed_in": "r²SCAN+rVV10", "starting_structure": "a calculated one from the Open Quantum Materials Database"}, "ground_state": {"method": "r²SCAN+rVV10", "program": "dft", "energy_above_hull_meV_per_atom": 21, "magnetic_order": "none"}, "notes_on_the_results": {"notes": ["With so small a gap the electrons are smeared by 0.15 eV, as a metal's are, which can put some of them across it.", "The zone's boundary is listed only where a wave doubles the cell. The softest mode there has 58% of its kinetic energy on Au, 28% on Te and 14% on Ag, and moves the atoms mostly perpendicular to c. Au moves furthest."]}, "run_times": {"this_property": ["r²SCAN+rVV10 single point, 67 runs: from 17 s (8 atoms, 8×8×8 k-mesh) to 2.1 min (16 atoms, 512 k-points) on 16 vCPUs, summing to 70 min.", "phonopy, phonon spectrum and thermal properties from given force constants (8 atoms): 2 s on 4 vCPUs (AMD EPYC).", "phonopy, phonon density of states from given force constants (8 atoms): 2 s on 4 vCPUs (AMD EPYC).", "phonopy, phonon dispersion from given force constants (8 atoms): 2 s on 4 vCPUs (AMD EPYC).", "Together these used 19 vCPU-hours."]}}